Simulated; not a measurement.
{"formula": "Cs2LiYF6", "space_group": "Fm-3m", "property": "effective masses", "method": {"name": "r²SCAN without spin–orbit coupling or phonons, as the bare bands' conductivity masses, averaged over each edge's carriers at 300 K", "program": "The DFT code and BoltzTraP2 26.3.1", "known_error": "We have no test on bands as narrow as its holes', whose masses depend strongly on the functional, and whose real carriers often hop as small polarons, while in our tests the electrons' masses of 12 semiconductors were 8% off HSE06's."}, "notes": ["The distance to the next band is the least at one k-point, among the states within 0.1 eV of the edge.", "The remaining notes are on the crystal's structure and ground state.", "The gap of a halide in r²SCAN is typically 25 to 35% too narrow, by our tests."], "caution": "Some of these results are doubtful; see the notes after them.", "structure": {"cell": {"a": 8.8}, "sites": [["Cs", "8c", 0.25, 0.25, 0.25], ["Li", "4a", 0, 0, 0], ["Y", "4b", 0.5, 0.5, 0.5], ["F", "24e", 0.2514, 0, 0]], "relaxed_in": "r²SCAN", "starting_structure": "a calculated one from the Materials Project"}, "values": {"electron_mass_mₑ": 0.49, "electron_density_of_states_mass_mₑ": 0.48, "effective_density_of_conduction_states_at_300_K_per_cm3": 8.3e+18, "conduction_bottom_at": "Γ", "distance_to_the_next_conduction_band_eV": 0.15, "hole_mass_mₑ": 7.4, "hole_density_of_states_mass_mₑ": 26, "effective_density_of_valence_states_at_300_K_per_cm3": 3.3e+21, "valence_top_at": "Γ", "distance_to_the_next_valence_band_eV": 0.0}, "ground_state": {"method": "r²SCAN", "program": "dft", "energy_above_hull_meV_per_atom": 31, "magnetic_order": "none"}, "notes_on_the_results": {"notes": ["A check of the slopes at some points suggests that the interpolation makes the holes about 8% too heavy."]}, "run_times": {"this_property": ["r²SCAN single point with band energies, 3 runs (10 atoms, 4×4×4 k-mesh): from 5 s (bands at 1 k-point) to 14 s (bands at 112 k-points) on 4 vCPUs (Intel Xeon), summing to 25 s.", "r²SCAN single point with band energies, 3 runs (10 atoms, 4×4×4 k-mesh): from 7 s (bands at 188 k-points) to 14 s (bands at 320 k-points) on 16 vCPUs (Intel Xeon), summing to 29 s.", "BoltzTraP2, band interpolation and Boltzmann transport (10 atoms, 16 bands, 292 irreducible k-points): 10 s on 4 vCPUs (AMD EPYC).", "Together these used 10 vCPU-minutes."]}}